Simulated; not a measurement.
{"formula": "Y3SiTe2", "space_group": "Immm", "property": "surface energy and work function", "of": {"face": "(0 1 1)", "terminations": ["half a plane of Te, with Y at 0.95 Å beneath it as cut", "half a plane of Te, with Y at 0.99 Å beneath it as cut"]}, "method": {"name": "r²SCAN+rVV10 on a slab", "program": "dft", "known_error": "In our r²SCAN tests, work functions were 0.2 eV too low on average and up to 0.7 (37 faces of 16 crystals), and five elements' mean surface energies within 21% of measurement; compounds' are untested."}, "notes": ["The surface stress is rough: in our test on one face of a metal, it went from 0.8 to 1.9 N/m with the mesh and the thickness.", "The cut leaves half of one plane on each side, and a face that ends in a whole plane can have very different values.", "The cut breaks 13.1 Y–Te (3.03 to 3.17 Å) and 3.3 Y–Si (3.01 Å) bonds per nm², for the two new faces together.", "The slab's two sides differ, so its energy and stress are their means, and any pair of numbers is in the order of the terminations.", "The slab is bare and stoichiometric. A learned potential (PET-OMat) chose its cut and starting positions, from which r²SCAN+rVV10 relaxed it, with its middle held. A reconstruction may have been missed, and no other thickness was tried.", "The values leave out spin–orbit coupling."], "structure": {"cell": {"a": 4.247, "b": 6.022, "c": 13.027}, "sites": [["Y", "2a", 0, 0, 0], ["Y", "4i", 0, 0, 0.3546], ["Si", "2d", 0.5, 0, 0.5], ["Te", "4j", 0.5, 0, 0.1735]], "relaxed_in": "r²SCAN+rVV10", "starting_structure": "a calculated one, made by putting other elements into a structure from the Materials Project or the Crystallography Open Database and relaxing it with the learned potential PET-OMat", "slab": {"atoms": 36, "thickness_A": 16.4, "surface_cell": {"a": 7.48, "b": 8.49, "gamma": 106.5}}}, "values": {"mean_surface_energy_J_per_m2": 1.04, "work_function_eV": [3.77, 3.7], "mean_tensile_surface_stress_averaged_over_directions_N_per_m": 0.7, "outer_atoms_move_out_from_slab_middle_A": [{"Te": 0.07}, {"Te": 0.19}]}, "ground_state": {"method": "r²SCAN+rVV10", "program": "dft", "energy_above_hull_meV_per_atom": 20, "magnetic_order": "none"}, "notes_on_the_results": {"notes": ["Another cut of this face gives 1.11 J/m², as the mean of its two sides.", "Another cut of this face gives 1.13 J/m².", "The remaining notes are on the crystal's structure and ground state.", "The crystal lies 20 meV per atom above another structure of this formula, one built by analogy with a form of Nd₃SiTe₂, in space group Fddd."]}, "run_times": {"this_property": ["The learned potential PET-OMat, first guess at the structure, which DFT may not use (6 atoms): 17 s on 4 vCPUs (AMD EPYC).", "The learned potential PET-OMat, screening and relaxations of candidate slabs, 3 runs (at most 112 atoms): from 19 s (1 face) to 2.0 min (14 faces) on 16 vCPUs, summing to 2.8 min.", "r²SCAN+rVV10 relaxation in a fixed cell, 5 runs (cell with vacuum): from 11 s (12 atoms, 54 k-points, 4 steps) to 76 s (36 atoms, 25 k-points, 4 steps) on 16 vCPUs, summing to 4.2 min.", "r²SCAN+rVV10 single point, 9 runs: from 13 s (6 atoms, 1,430 k-points) to 2.5 min (36 atoms, 56 k-points, cell with vacuum) on 16 vCPUs, summing to 7.8 min.", "Together these used 4.0 vCPU-hours.", "These runs were for 5 cuts of its faces together."]}}